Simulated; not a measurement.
{"capacitor": "A film of tetragonal (P4mm) BaTiO₃ (001), 13 cation planes thick, ending in TiO₂, at the polar bulk's lattice, between SrO-ended SrRuO₃(001) electrodes", "model": "It's a periodic stack at 0 K, which starts as one domain with abrupt, coherent interfaces, though the search may move their outermost anions. One slab of the electrode joins the film's top to the next image's bottom, which shorts the capacitor. The cell's area is 15.7 Å², each plane has 1 of the film's cations, and the electrodes are strained onto it. All but three planes at each face of the film move sideways as one, so in its middle the octahedra can't tilt, nor the film polarise in its plane. Each electrode is centred on the fourfold axis of a simple perovskite's cell, and the stack is held to whatever symmetry it has.", "method": "Plane-wave PAW DFT in VASP 6.6.1 at 520 eV, with 6 irreducible k-points, Gaussian smearing of 0.15 eV and no spin. For each face the learned potential PET-MAD proposed structures, from the registries that keep a simple perovskite's fourfold axis, at one orientation of the electrode. The whole stack's atoms and its third cell vector were then relaxed in r²SCAN+rVV10, with PET-MAD proposing the steps. Every other method is a single point on that structure. A barrier is the distance from the Fermi level to the film's band edge, extrapolated to its outermost cations along the straight line of the electrostatic potential at its middle's atoms, whose slope is the field. In a polar (001) fluorite that line is fitted with a tail from each face, which falls to 31% a plane, so its field is the one that the middle would have without the faces' distortions. r²SCAN+rVV10's edges are those of a crystal that repeats the film's middle, on a Γ-centred mesh and without spin–orbit coupling. Each other method's edges are those, moved by its difference from r²SCAN+rVV10 in the bulk. r²SCAN+rVV10, PBEsol, LDA and RPBE, whose gaps are too small, are each self-consistent in the whole stack, as is TASK, whose gap is wider. The values with HSE06's edges keep r²SCAN+rVV10's potential and Fermi level in the stack. The polarisation is the Berry phase of the crystal that repeats the middle, and the displacement field adds the electrons' response to the film's field, by PBEsol's optical permittivity. A layer's offset is null where it lacks a fifth or more of the bulk's anions. A contact is a pair within 1.2 times the sum of its covalent radii, and isn't a bond where anions lie between two metals.", "known_errors": "These ideal interfaces miss our marks against measured ones, which are rough, oxidised and full of defects. Our 52 barriers with HSE06's edges are a mean of 0.6 eV (28%) off, counting three that we couldn't calculate as wholly wrong, and their changes between electrodes 0.47 eV (94%), with 71% of signs right. In GaN the Fermi level always came out too near the valence band, by up to 1.2 eV. In our own tests, HSE06 in the whole stack differed from its edges alone by a mean of 0.15 eV, and by up to 0.7 (25%). An electrode twice as thick moved two stacks' barriers by up to 0.07 eV (3%), and Quantum ESPRESSO matched VASP's PBEsol barriers to a mean of 0.01 eV (under 1%). The barriers' changes on switching also miss our mark. Eight are a mean of 0.7 eV (130%) from measured ones, which is worse than guessing no change. SrRuO₃'s screening length on BaTiO₃ is 2.1 and 3.4 times two measured ones. An electrode twice as thick moved two stacks' changes by 0.05 eV (14 and 10%). Faces of nearly the same energy can have very different barriers, and the search can miss a lower one. Between HfO₂, Hf₀.₅Zr₀.₅O₂ and ZrO₂ on one electrode, beyond the usual shift between those films, 30% of the barriers differed by over 0.25 eV (14% of their mean), and the worst by 2.5 eV, which can reverse the change on switching. So such a difference may come from the face that was found, and not from the film or electrode.", "numerical_checks": "The relaxation took 10 DFT points, and left a largest force of 0.016 eV/Å. A single point with spin ended with moments of up to 1.46 µB, on Ru, and an energy 0.977 eV a cell lower. A finer k-mesh moves PBEsol's barriers by up to 0.023 eV (1.3% of its gap), and the voltage across the film from -0.492 to -0.496 V (by 1%). Spin moves r²SCAN+rVV10's barriers by up to 0.075 eV (3.4% of its gap), and the voltage across the film from -0.543 to -0.557 V (by 3%).", "doubts": ["Some of these results are doubtful; see the notes after them."], "the_film's_bulk": {"lattice": "stress-free", "atoms_in_its_cell": 5, "that_cell's_r²SCAN+rVV10_edges_A": [3.965, 3.965, 4.061], "angles_deg": [90.0, 90.0, 90.0], "gaps_eV": {"r²SCAN+rVV10": 2.23, "PBEsol": 1.83, "LDA": 1.78, "RPBE": 1.91, "TASK": 2.62, "HSE06": 3.33}, "the_polar_phase's_r²SCAN+rVV10_polarisation_across_the_film_uC_per_cm2": 34.4, "its_PBEsol_optical_permittivity": 5.65}, "the_electrodes": {"crystal": "cubic perovskite SrRuO₃", "face": "SrO-ended SrRuO₃(001)", "r²SCAN+rVV10_bulk_a_b_c_A": [3.919, 3.919, 3.919], "principal_strains_to_fit_the_film_percent": [1.2, 1.2], "atomic_planes": 7, "atoms_in_its_first_plane": {"Sr": 1, "O": 1}}, "on_switching": {"about": "The downward state is the upward one inverted. Each electrode keeps one registry in both polarities, but its bonding can change. The effective screening length is ε₀ times the barrier's change over the displacement field's, and is negative where that bonding outweighs the imperfect screening.", "either_electrode": {"electron_barrier_with_the_polarisation_pointing_away_less_towards_it_eV": {"r²SCAN+rVV10": 0.54, "PBEsol": 0.49, "LDA": 0.49, "RPBE": 0.51, "TASK": 0.61, "the_methods_agree_in_sign": "yes", "PBEsol_on_a_finer_k-mesh": 0.5, "r²SCAN+rVV10_with_spin": 0.56}, "r²SCAN+rVV10_effective_screening_length_A": 0.156}}, "polarised_upwards": {"outcome": "It stays polar, with 48% of the bulk's polarisation across its middle.", "between_the_outermost_cation_planes_A": 24.06, "barriers_at_the_bottom_and_top_eV": {"HSE06's edges on r²SCAN+rVV10's line-up": {"for_electrons": [1.41, 0.87], "for_holes": [1.89, 2.43]}, "r²SCAN+rVV10": {"for_electrons": [1.02, 0.48], "for_holes": [1.17, 1.72]}, "PBEsol": {"for_electrons": [0.76, 0.26], "for_holes": [1.04, 1.53]}, "LDA": {"for_electrons": [0.72, 0.23], "for_holes": [1.03, 1.52]}, "RPBE": {"for_electrons": [0.82, 0.32], "for_holes": [1.06, 1.56]}, "TASK": {"for_electrons": [1.23, 0.62], "for_holes": [1.37, 1.97]}, "PBEsol_on_a_finer_k-mesh": {"for_electrons": [0.78, 0.28], "for_holes": [1.02, 1.51]}, "r²SCAN+rVV10_with_spin": {"for_electrons": [0.96, 0.4], "for_holes": [1.24, 1.79]}}, "upward_field_in_the_film_MV_per_cm": {"r²SCAN+rVV10": -2.3, "PBEsol": -2.0, "LDA": -2.0, "RPBE": -2.1, "TASK": -2.5}, "r²SCAN+rVV10_in_the_middle": {"upward_polarisation_of_its_structure_at_no_field_uC_per_cm2": 16.6, "upward_displacement_field_uC_per_cm2": 15.4, "strain_across_the_film_percent": -1.3}, "r²SCAN+rVV10_cation_planes_from_the_bottom": {"height_A": [0.0, 1.98, 4.01, 5.98, 8.03, 9.99, 12.04, 14.0, 16.05, 18.01, 20.06, 22.02, 24.06], "cations'_offset_above_their_layer's_anions_A": [0.08, 0.05, 0.06, 0.05, 0.07, 0.05, 0.07, 0.05, 0.07, 0.05, 0.06, 0.06, 0.03], "that_offset_in_the_bulk_A": [0.14, 0.13, 0.14, 0.13, 0.14, 0.13, 0.14, 0.13, 0.14, 0.13, 0.14, 0.13, 0.14], "states_at_the_Fermi_level_per_eV_and_cation": [0.045, 0.0015, 0.002, 3.8e-05, 0.00013, 1.9e-06, 4.1e-05, 1.9e-06, 0.00026, 3.1e-05, 0.0037, 0.0012, 0.061], "cations'_mean_Bader_charge_e": [2.3, 1.56, 2.3, 1.56, 2.3, 1.56, 2.3, 1.56, 2.3, 1.56, 2.31, 1.56, 2.3]}, "r²SCAN+rVV10_interfaces": {"bottom": {"outermost_cations_to_the_electrode's_first_plane_A": 1.94, "that_plane's_buckling_A": 0.04, "outermost_non-metals'_heights_beyond_those_cations_A": {"O": [0.08, 0.08]}, "contacts_from_the_film_to_the_electrode": [{"pair": "Ti–O", "per_nm2": 6.4, "shortest_and_mean_A": [1.96, 1.96]}, {"pair": "O–Sr", "per_nm2": 25.4, "shortest_and_mean_A": [2.7, 2.7]}, {"pair": "Ti–Sr", "per_nm2": 25.4, "shortest_and_mean_A": [3.4, 3.4]}, {"pair": "Ba–Sr", "per_nm2": 6.4, "shortest_and_mean_A": [3.9, 3.9]}], "Bader_charge_of_the_electrode's_nearer_half_e_per_nm2": 1.53, "outermost_non-metals'_mean_Bader_charges_e": {"O": -1.31}, "search": "Of 2 structures relaxed on PET-MAD, no other was distinct and low enough to try in DFT."}, "top": {"outermost_cations_to_the_electrode's_first_plane_A": 1.88, "that_plane's_buckling_A": 0.06, "outermost_non-metals'_heights_beyond_those_cations_A": {"O": [-0.03, -0.03]}, "contacts_from_the_film_to_the_electrode": [{"pair": "Ti–O", "per_nm2": 6.4, "shortest_and_mean_A": [1.86, 1.86]}, {"pair": "O–Sr", "per_nm2": 25.4, "shortest_and_mean_A": [2.78, 2.78]}, {"pair": "Ti–Sr", "per_nm2": 25.4, "shortest_and_mean_A": [3.39, 3.39]}, {"pair": "Ba–Sr", "per_nm2": 6.4, "shortest_and_mean_A": [3.94, 3.94]}], "Bader_charge_of_the_electrode's_nearer_half_e_per_nm2": 1.01, "outermost_non-metals'_mean_Bader_charges_e": {"O": -1.31}, "search": "Of 2 structures relaxed on PET-MAD, no other was distinct and low enough to try in DFT."}}, "r²SCAN+rVV10_structure": {"formula": "Ti7O30Ba6Sr4Ru3", "cell_A": [[3.965, 0.0, 0.0], [0.0, 3.965, 0.0], [0.0, 0.0, 39.598]], "atoms_x_y_z_A": "O 1.98 1.98 -5.87; Sr 0.00 0.00 -5.85; O 0.00 1.98 -3.92; O 1.98 0.00 -3.92; Ru 1.98 1.98 -3.90; O 1.98 1.98 -1.96; Sr 0.00 3.97 -1.92; O 1.98 0.00 -0.08; O 0.00 1.98 -0.08; Ti 1.98 1.98 0.00; O 1.98 1.98 1.93; Ba 0.00 0.00 1.98; O 1.98 0.00 3.95; O 0.00 1.98 3.95; Ti 1.98 1.98 4.01; O 1.98 1.98 5.93; Ba 0.00 0.00 5.98; O 1.98 0.00 7.96; O 0.00 1.98 7.96; Ti 1.98 1.98 8.03; O 1.98 1.98 9.94; Ba 3.97 0.00 9.99; O 1.98 0.00 11.97; O 0.00 1.98 11.97; Ti 1.98 1.98 12.04; O 1.98 1.98 13.95; Ba 0.00 0.00 14.00; O 1.98 0.00 15.98; O 0.00 1.98 15.98; Ti 1.98 1.98 16.05; O 1.98 1.98 17.96; Ba 0.00 0.00 18.01; O 1.98 0.00 19.99; O 0.00 1.98 19.99; Ti 1.98 1.98 20.06; O 1.98 1.98 21.97; Ba 0.00 0.00 22.02; O 1.98 0.00 24.02; O 0.00 1.98 24.02; Ti 1.98 1.98 24.06; O 1.98 1.98 25.91; Sr 0.00 0.00 25.97; O 0.00 1.98 27.86; O 1.98 0.00 27.86; Ru 1.98 1.98 27.89; O 1.98 1.98 29.85; Sr 0.00 0.00 29.86; O 0.00 1.98 31.78; O 1.98 0.00 31.78; Ru 1.98 1.98 31.80"}}, "notes_on_the_results": {"doubts": ["In this stack, in PBEsol and LDA a band edge at a face is within 0.3 eV of the Fermi level or past it, which may pin those methods there."]}, "run_times": ["r²SCAN+rVV10 relaxation of the film's bulk crystal in VASP (5 atoms): 494 s on 32 vCPUs (AMD EPYC).", "r²SCAN+rVV10, PBEsol, LDA, RPBE, TASK band edges of the film's bulk crystal in VASP (5 atoms): 51 s on 32 vCPUs (AMD EPYC).", "HSE06 band edges of the film's bulk crystal in VASP (5 atoms): 881 s on 32 vCPUs (AMD EPYC).", "r²SCAN+rVV10 Berry phases and PBEsol optical permittivity of the film's bulk crystal in VASP (5 atoms): 1,003 s on 32 vCPUs (AMD EPYC).", "r²SCAN+rVV10 relaxation of an electrode's bulk crystal in VASP (5 atoms): 482 s on 16 vCPUs (AMD EPYC).", "search for an interface's structure with the learned potential PET-MAD, 2 runs (35 atoms): 36 to 37 s each on 8 vCPUs (AMD EPYC).", "first relaxation of a capacitor with the learned potential PET-MAD (50 atoms): 15 s on 8 vCPUs (Intel Xeon).", "r²SCAN+rVV10 relaxation of a capacitor in VASP, with steps from PET-MAD (50 atoms): 1,302 s on 32 vCPUs (AMD EPYC).", "r²SCAN+rVV10 single point of a capacitor in VASP, with Bader charges by critic2 (50 atoms): 262 s on 32 vCPUs (AMD EPYC).", "PBEsol, LDA, RPBE single points of a capacitor in VASP (50 atoms): 196 s on 32 vCPUs (AMD EPYC).", "PBEsol single point of a capacitor in VASP (50 atoms): 143 s on 32 vCPUs (Intel Xeon).", "r²SCAN+rVV10 single point of a capacitor with spin in VASP (50 atoms): 732 s on 32 vCPUs (AMD EPYC).", "TASK single point of a capacitor in VASP (50 atoms): 357 s on 32 vCPUs (AMD EPYC).", "r²SCAN+rVV10 band edges and Berry phase of a crystal that repeats the film's middle in VASP (5 atoms): 116 s on 32 vCPUs (AMD EPYC)."]}